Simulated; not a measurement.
{"formula": "LaRhCuSn2", "space_group": "P4/nmm", "property": "orbital make-up of the electronic states", "method": {"name": "r²SCAN, with Löwdin's projections of the states", "program": "our DFT code", "known_error": "In our tests on 61 crystals, our DFT code and VASP agreed within 0.05 eV on a centre and 1 point on a share nine times in ten, but another choice of orbitals often changes a share by 10 to 60% of itself, and typically moves a centre by 0.1 eV, or by 0.3 for an early metal's d and 0.7 for a metal's p."}, "notes": ["Our DFT code projects the states on free atoms' orbitals, made orthogonal by Löwdin's method, and our own script averages over energy, so counts and shares are approximate.", "A shell's centre is the mean energy of the middle 80% of its filled states, over all its element's atoms, and its marks are the means around their 10% and 90% points. Its count includes its share of the bonds, so a formally empty shell has one too.", "Energies are from the Fermi level, and states are counted down to −12 eV, or −17 for La 5d, Sn 5s and Sn 5p. A shell may have gaps between its marks, so its centre is a mean and needn't be a level. Weight in a distant band can pull a mark far out, and the centre too.", "Densities of states are of both spins, and are converged to about 5%, except beside narrow peaks and in dips. Those at the Fermi level are averaged over about 0.1 eV, so beside a steep edge they take in its tail.", "The rest of the states lies in shells that aren't named, such as most elements' outer s, or in no orbital, as between the atoms. Most metals' empty p shells aren't projected on, so their neighbours' counts and shares take in part of that weight.", "The d shell of La is wide enough to take in part of the neighbours' states, so its weight in the filled states and at the Fermi level can be too high.", "The f shell of La is empty in the free atom, so its count is mixed in from other states, and its weight in the filled states and at the Fermi level depends much on the projection.", "These states are calculated without spin–orbit coupling, which would split Sn 5p."], "values": {"filled_shells": {"La 5d": {"electrons_per_atom": 2.1, "centre_eV": -2.22, "lower_mark_eV": -6.7, "upper_mark_eV": -0.3}, "La 4f": {"electrons_per_atom": 0.2, "centre_eV": -1.51, "lower_mark_eV": -4.3, "upper_mark_eV": -0.2}, "Rh 4d": {"electrons_per_atom": 8.5, "centre_eV": -2.36, "lower_mark_eV": -4.1, "upper_mark_eV": -1.0}, "Cu 3d": {"electrons_per_atom": 9.7, "centre_eV": -3.11, "lower_mark_eV": -3.8, "upper_mark_eV": -2.3}, "Sn 5s": {"electrons_per_atom": 1.4, "centre_eV": -7.71, "lower_mark_eV": -9.3, "upper_mark_eV": -3.3}, "Sn 5p": {"electrons_per_atom": 2.8, "centre_eV": -2.81, "lower_mark_eV": -5.4, "upper_mark_eV": -0.5}}, "states_at_the_fermi_level_per_eV_per_atom": 0.49, "mean_states_per_eV_per_atom_in_ranges_from_the_fermi_level": {"−1.5 to 0 eV": 0.65, "−0.3 to 0 eV": 0.52, "0 to 0.3 eV": 0.44, "0 to 1.5 eV": 0.38}, "shares_at_the_fermi_level_percent": {"Sn 5p": 33, "La 5d": 28, "Rh 4d": 20, "La 4f": 4, "Cu 3d": 4, "Sn 5s": 3, "the rest": 8}, "states_at_the_fermi_level_per_eV_per_atom_of_its_element": {"La 5d": 0.68, "La 4f": 0.1, "Rh 4d": 0.49, "Cu 3d": 0.094, "Sn 5s": 0.039, "Sn 5p": 0.4}}, "structure": {"origin_choice": 2, "cell": {"a": 4.542, "c": 10.571}, "sites": [["La", "2c", 0.25, 0.25, 0.2428], ["Rh", "2c", 0.25, 0.25, 0.6275], ["Cu", "2a", 0.75, 0.25, 0], ["Sn", "2b", 0.75, 0.25, 0.5], ["Sn", "2c", 0.25, 0.25, 0.8729]], "relaxed_in": "r²SCAN", "starting_structure": "a calculated one from the Open Quantum Materials Database"}, "ground_state": {"method": "r²SCAN", "program": "our DFT code", "energy_above_hull_meV_per_atom": 11, "magnetic_order": "none"}, "notes_on_the_results": {"notes": ["Within 1.5 eV of the Fermi level the density of states, per eV and atom and averaged over about 0.1 eV, is highest (0.75) at −0.60 eV. Within 1.5 eV of the Fermi level it is lowest (0.31) at +1.15 eV."]}, "run_times": {"this_property": ["Our DFT code, r²SCAN single point with density of states (10 atoms, 256 k-points, 1,575-point k-mesh for the density of states): 27 s on 16 vCPUs (AMD EPYC)."]}}